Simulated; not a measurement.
{"formula": "CeAgPb", "space_group": "P6_3mc", "property": "altermagnetism and spin splitting", "method": {"name": "r²SCAN", "program": "dft", "known_error": "Its classing of a given order agreed with a second analysis for all 137 antiferromagnets in our tests, so it is as sure as the calculated order and structure."}, "notes": ["These values belong to the calculated collinear order, which may well not be the real one, and another order would have others.", "The values leave out spin–orbit coupling.", "The remaining notes are on the crystal's structure and ground state.", "r²SCAN leaves the 4f electron of trivalent Ce at the Fermi level, which can make an insulator a metal. A partly filled 4f shell has several states in r²SCAN, and a calculation can end in one that is up to 0.1 eV per atom above the lowest.", "r²SCAN can give a metal moments that are too large, or that the real one lacks, and can choose the wrong order."], "caution": "The crystal's structure or ground state is in some doubt; see the notes after the results.", "structure": {"cell": {"a": 4.884, "c": 7.781}, "sites": [["Ce", "2a", 0, 0, 0], ["Ag", "2b", "1/3", "2/3", 0.1944], ["Pb", "2b", "1/3", "2/3", 0.7821]], "relaxed_in": "r²SCAN", "starting_structure": "a calculated one from the Materials Project"}, "values": {"is_altermagnet": false, "largest_spin_moment_within_a_sphere_μB": 1.08, "best_other_order_less_best_altermagnet_meV_per_magnetic_atom": -16}, "ground_state": {"method": "r²SCAN", "program": "dft", "energy_above_hull_meV_per_atom": 0, "magnetic_order": "antiferromagnetic", "kind_of_order_is_decided_in_this_method": false}, "notes_on_the_results": {"notes": ["In the calculated order, spins are parallel out to 3.89 Å, and opposed in 2/3 of the Ce–Ce pairs at 4.88 Å and in 2/3 at 6.24 Å. The real crystal's pattern can be another.", "It isn't an altermagnet, since a translation takes one spin's atoms to the other's, which makes the two spins' bands the same at every k-point. Of the orders that were searched, the best altermagnet lies 16 meV per Ce higher. That compares the best order of each sort on the structure and k-points of the search's rougher runs, and so leaves out what each gains by relaxing.", "The remaining notes are on the crystal's structure and ground state.", "The magnetic order is undecided, since the states that were compared may fill their orbitals differently."]}}